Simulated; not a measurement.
{"formula": "ErCu2In", "space_group": "Fm-3m", "property": "orbital make-up of the electronic states", "method": {"name": "r²SCAN, with Löwdin's projections of the states", "program": "our DFT code", "known_error": "In our tests on 61 crystals, our DFT code and VASP agreed within 0.05 eV on a centre and 1 point on a share nine times in ten, but another choice of orbitals often changes a share by 10 to 60% of itself, and typically moves a centre by 0.1 eV, or by 0.3 for an early metal's d and 0.7 for a metal's p."}, "notes": ["Our DFT code projects the states on free atoms' orbitals, made orthogonal by Löwdin's method, and our own script averages over energy, so counts and shares are approximate.", "A shell's centre is the mean energy of the middle 80% of its filled states, over all its element's atoms, and its marks are the means around their 10% and 90% points. Its count includes its share of the bonds, so a formally empty shell has one too.", "Energies are from the Fermi level, and states are counted down to −12 eV, or −17 for Er 5d, In 5s and In 5p. A shell may have gaps between its marks, so its centre is a mean and needn't be a level. Weight in a distant band can pull a mark far out, and the centre too.", "Densities of states are of both spins, and are converged to about 5%, except beside narrow peaks and in dips. Those at the Fermi level are averaged over about 0.1 eV, so beside a steep edge they take in its tail.", "The rest of the states lies in shells that aren't named, such as most elements' outer s, or in no orbital, as between the atoms. Most metals' empty p shells aren't projected on, so their neighbours' counts and shares take in part of that weight.", "The d shell of Er is wide enough to take in part of the neighbours' states, so its weight in the filled states and at the Fermi level can be too high.", "These states are calculated without spin–orbit coupling, which would split In 5p.", "The remaining notes are on the crystal's structure and ground state.", "Er is calculated as trivalent, with its 4f electrons held in the core, so their moment and levels are left out. Its PAW file is pslibrary's, regenerated with an added f projector that was set by agreement with VASP."], "structure": {"cell": {"a": 6.533}, "sites": [["Er", "4a", 0, 0, 0], ["Cu", "8c", 0.25, 0.25, 0.25], ["In", "4b", 0.5, 0.5, 0.5]], "relaxed_in": "r²SCAN", "starting_structure": "a measured one from the Crystallography Open Database"}, "values": {"filled_shells": {"Er 5d": {"electrons_per_atom": 2.5, "centre_eV": -2.43, "lower_mark_eV": -5.7, "upper_mark_eV": -0.3}, "Cu 3d": {"electrons_per_atom": 9.7, "centre_eV": -3.12, "lower_mark_eV": -3.8, "upper_mark_eV": -2.4}, "In 5s": {"electrons_per_atom": 1.1, "centre_eV": -6.23, "lower_mark_eV": -8.0, "upper_mark_eV": -2.1}, "In 5p": {"electrons_per_atom": 2.7, "centre_eV": -2.69, "lower_mark_eV": -5.3, "upper_mark_eV": -0.5}}, "states_at_the_fermi_level_per_eV_per_atom": 0.32, "mean_states_per_eV_per_atom_in_ranges_from_the_fermi_level": {"−1.5 to 0 eV": 0.48, "−0.3 to 0 eV": 0.37, "0 to 0.3 eV": 0.27, "0 to 1.5 eV": 0.25}, "shares_at_the_fermi_level_percent": {"Er 5d": 50, "In 5p": 24, "Cu 3d": 13, "In 5s": 1, "the rest": 12}, "states_at_the_fermi_level_per_eV_per_atom_of_its_element": {"Er 5d": 0.65, "Cu 3d": 0.084, "In 5s": 0.016, "In 5p": 0.31}}, "ground_state": {"method": "r²SCAN", "program": "our DFT code", "energy_above_hull_meV_per_atom": 32, "magnetic_order_without_4f_moments": "none"}, "notes_on_the_results": {"notes": ["Within 1.5 eV of the Fermi level the density of states, per eV and atom and averaged over about 0.1 eV, is highest (0.58) at −0.50 eV. Within 1.5 eV of the Fermi level it is lowest (0.19) at +0.60 eV."]}, "run_times": {"this_property": ["Our DFT code, r²SCAN single point with density of states (4 atoms, 10×10×10 k-mesh, 17×17×17 k-mesh for the density of states): 14 s on 4 vCPUs (AMD EPYC)."]}}